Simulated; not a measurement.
{"formula": "InPO4", "space_group": "Cmcm", "property": "point defect", "of": {"defect": "C on O's site", "site": ["O", "8f", 0, 0.2537, 0.0609]}, "method": {"name": "r²SCAN supercell at one k-point, searched from several starting structures in PBEsol, corrected for its size, and set against HSE06's band edges", "program": "VASP 6.6.1, with our DFT code for the band edges and the permittivity, and pydefect 0.10.1 for the correction", "known_error": "Twenty-four acceptors' levels were 0.26 eV from measured ones on average, and mostly too deep; formation energies were 0.5 eV off for Schottky and Frenkel pairs, nearly all in halides, and a like calculation of neutral oxygen vacancies was 0.8 eV off."}, "notes": ["The remaining notes are on the crystal's structure and ground state.", "The gap in r²SCAN is typically 20 to 30% too narrow, by our tests."], "caution": "Some of these results are doubtful; see the notes after them.", "values": {"host_band_gap_eV": 4.46, "stable_charges": null, "transition_levels": [{"charges": "+2/+1", "above_valence_band_eV": 1.64, "below_conduction_band_eV": 2.82}, {"charges": "+1/0", "above_valence_band_eV": null, "below_conduction_band_eV": null}, {"charges": "0/-1", "above_valence_band_eV": null, "below_conduction_band_eV": null}, {"charges": "-1/-2", "above_valence_band_eV": 4.12, "below_conduction_band_eV": 0.35}], "formation_energy_with_fermi_level_at_valence_band_top_eV": {"+2": -0.28, "+1": 1.35, "0": null, "-1": 7.71, "-2": 11.83}, "formation_energy_with_fermi_level_in_mid_gap_eV": 3.59, "growth_for_these_energies": {"favours_the_defect": "most", "chemical_potentials_from_elements_at_0_K_eV": {"C": 0.0, "O": -3.19}, "in_equilibrium_with": ["elemental C", "solid InP from the Materials Project"]}, "unpaired_electrons": {"+2": 0, "+1": 1, "0": 0, "-1": 1, "-2": 0}, "capture_of_a_carrier": {"charge_before": 2, "captures": "electron", "zero_phonon_line_eV": 2.82, "relaxation_energy_eV": 1.45, "mean_phonon_energy_meV": 103, "huang_rhys_factor": 14.1, "classical_barrier_to_nonradiative_capture_eV": 0.32, "emission_peak_if_radiative_eV": 1.37, "emission_width_at_300_K_eV": 0.93}}, "structure": {"cell": {"a": 5.334, "b": 8.029, "c": 6.813}, "sites": [["In", "4a", 0, 0, 0], ["P", "4c", 0, 0.3528, 0.25], ["O", "8f", 0, 0.2537, 0.0609], ["O", "8g", 0.239, 0.4666, 0.25]], "relaxed_in": "r²SCAN", "starting_structure": "a measured one from the Crystallography Open Database"}, "ground_state": {"method": "r²SCAN", "program": "our DFT code", "energy_above_hull_meV_per_atom": 0, "magnetic_order": "none"}, "notes_on_the_results": {"notes": ["Charges from +2 to −2 were calculated, in a supercell of 96 atoms whose images lie 10.7 Å apart. There, at one mean-value k-point, away from Γ, VASP relaxed 16 defect structures with PBEsol, and then, with r²SCAN, the best at each charge that the defect held. A relaxation stops, often at its first step in the second functional, once it is predicted to gain under 4 meV more in the first or 8 meV in the second, and that gain is counted. One that runs out of steps may have up to 50 meV left. The size correction (after Kumagai and Oba) uses a static permittivity of 6.1 to 11.8 by axis. Of two sites it is on the one that is lowest at a charge of −2, by 0.10 eV in PBEsol. Its other charges were started only there, and on another site its levels may differ.", "Aligned by the mean electrostatic potential, HSE06's valence-band top lies 0.84 eV below r²SCAN's, and its conduction-band bottom 0.30 eV above r²SCAN's, whose gap is 3.32 eV with the supercell's settings. Unless it is said below, a deep level stays put while those edges move, so its depth changes by that edge's shift.", "At a charge of −2, it has 1 P at 1.71 Å and 3 In at 2.18 to 2.34 Å, where O had 1 P at 1.51 Å and 1 In at 2.08 Å, and lies 0.6 Å off the site, and 2 In atoms have moved 0.7 Å towards the defect's site. At a charge of −1, with one unpaired electron and 73% of the atoms' spin on one C, it has 1 P at 1.71 Å and 2 In at 2.15 to 2.31 Å, where O had 1 P at 1.51 Å and 1 In at 2.08 Å, and lies 0.5 Å off the site. At a charge of +1, with one unpaired electron and 71% of the atoms' spin on one C, it has 1 O at 1.44 Å and 1 In at 2.17 Å, where O had 1 P at 1.51 Å and 1 In at 2.08 Å (of which 1 P is now 1.79 Å away), and lies 0.7 Å off the site. At a charge of +2, it has 1 O at 1.30 Å and 1 In at 2.22 Å, where O had 1 P at 1.51 Å and 1 In at 2.08 Å (of which 1 P is now 1.87 Å away), and lies 0.8 Å off the site, and one O atom has moved 0.8 Å towards the defect's site.", "At a charge of +2 the defect can capture an electron from the conduction-band bottom, which frees 2.82 eV. The atoms then move, by 2.7 amu^½ Å in mass-weighted distance, and give 1.45 eV to phonons, so the emission peaks at 1.37 eV. Of that relaxation, 0.39 eV is the correction for the cell's size, mostly for the ions' polarisation beyond it. The motion and its forces are only those within the cell. By the forces that set off that motion, the phonons' mean energy is 103 meV, and so the Huang–Rhys factor is 14. That makes the band 0.91 eV wide at half its height in the cold, and 0.93 eV at 300 K. The two states' parabolas cross 0.32 eV up, which is the classical barrier to capture without light. Any error in HSE06's gap passes into these energies. Stiff modes rule the phonons' mean energy, so the Huang–Rhys factor is a lower bound. In our tests in GaN, this method's emission peaks were 0.15 to 0.9 eV too low.", "The closed shell at a charge of 0 came out unstable beside a stable open one, from whose structure it wasn't started. So a lower form or spin of it may have been missed, and its energy and levels aren't settled.", "These numbers aren't settled, and are only for information. The charges that came out stable are +2, +1, −1 and −2. With the Fermi level at the valence-band top, the formation energy came out at 4.82 eV at a charge of 0. Counted from the valence-band top, the runs put the level (+1/−1) at 3.18 eV.", "O₂ is taken as no richer than at 1000 K and 1 bar, and all else is at 0 K. With the Fermi level less than 0.14 eV above the valence-band top its energy is below zero, so it would form until it had pushed the Fermi level back.", "Its structure at a charge of 0 isn't described here, and may differ by bonds that are broken or made. Only the nearest neighbours are listed, so longer bonds may be left out. HSE06 often makes so wide a gap too narrow, by a few tenths of an eV or, in the widest, by over 2 eV, so levels may lie further from one edge or both than is given, and one just inside the true gap may be missed. The edges' error also passes into the formation energies of charged states, and of those with a shallow or localised carrier."]}, "run_times": {"this_property": ["Our DFT code, r²SCAN single point (12 atoms, 60 k-points): 4 s on 4 vCPUs (AMD EPYC).", "Our DFT code, HSE06 single point with band energies (12 atoms, 48 k-points, bands at 1 k-point): 19 s on 16 vCPUs (AMD EPYC).", "Our DFT code, r²SCAN single point with band energies (12 atoms, 180 k-points, bands at 4 k-points): 6 s on 4 vCPUs (AMD EPYC).", "Our DFT code, r²SCAN DFPT Γ-point phonons, permittivity and Born charges with their ground state (12 atoms, 60 k-points, further k-points of its own for the field's response): 15 s on 16 vCPUs (AMD EPYC).", "pydefect, finite-size charge corrections, 19 runs: 2 to 3 s each on 4 vCPUs (AMD EPYC), summing to 52 s.", "Its runs, timed or not, include those on the perfect crystal, and any on an element, but not those behind its hull of competing phases."]}}